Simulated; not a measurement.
{"formula": "Sr2YbMoO6", "space_group": "P2_1/c", "property": "Bader charges", "method": {"name": "r²SCAN+U (U = 2.7 eV on Mo), with Bader's analysis of the density", "program": "our DFT code", "known_error": "In our tests on over 100 crystals, our DFT code's and VASP's mean charges of an element differed by 0.01 e in the median, and by about 0.3 e at most, in perchlorates, where our DFT code's match a calculation with all the electrons."}, "notes": ["A Bader charge is not an oxidation state: in a salt it's usually smaller, and in an alloy it also counts how the atoms share the space.", "Our own script averages the atoms' charges, and gives any maximum of the density on a bond between two like atoms of a non-metal or metalloid to those atoms.", "The values leave out spin–orbit coupling.", "The remaining notes are on the crystal's structure and ground state.", "r²SCAN binds trivalent Yb too weakly, by about 0.6 eV for each Yb atom beyond its usual error, and divalent YbCl₂ by 0.4, in our tests against measurement. It also puts Yb's filled 4f levels too high, which narrows the gap of a compound of divalent Yb or closes it.", "Beside the open 4f shell of trivalent Ce, Eu or Yb, the gap in r²SCAN+U usually opens at the 4f levels, and was 4 to 8 times too narrow in our tests on five oxides.", "r²SCAN+U can choose the wrong magnetic order, or give one to a crystal that really has none."], "caution": "The crystal's structure or ground state is in some doubt; see the notes after the results.", "structure": {"cell": {"a": 5.761, "b": 5.788, "c": 9.974, "beta": 124.74}, "sites": [["Sr", "4e", 0.2569, 0.0343, 0.752], ["Yb", "2a", 0, 0, 0], ["Mo", "2d", 0.5, 0, 0.5], ["O", "4e", 0.1894, 0.0174, 0.2632], ["O", "4e", 0.2681, 0.694, 0.0354], ["O", "4e", 0.3421, 0.2229, 0.0401]], "relaxed_in": "r²SCAN+U (U = 2.7 eV on Mo)", "starting_structure": "a calculated one from the Open Quantum Materials Database"}, "values": {"mean_charges_e": {"Sr": 1.62, "Yb": 2.05, "Mo": 2.69, "O": -1.33}, "mean_basin_volumes_Å3": {"Sr": 16.4, "Yb": 12.0, "Mo": 9.1, "O": 13.8}}, "ground_state": {"method": "r²SCAN+U", "program": "our DFT code", "energy_above_hull_meV_per_atom": 0, "magnetic_order": "ferrimagnetic"}, "notes_on_the_results": {"notes": ["The remaining notes are on the crystal's structure and ground state.", "A further run with spin–orbit coupling ended with markedly other moments than the ground state's, which may or may not be the coupling's doing."]}, "run_times": {"this_property": ["Our DFT code, r²SCAN+U single point with Bader charges (20 atoms, 192 k-points, spin-polarised): 8.6 min on 16 vCPUs (AMD EPYC)."]}}